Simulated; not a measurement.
{"formula": "Sr6CdSn(BO3)6", "space_group": "R-3", "property": "electric field gradients and quadrupole couplings", "method": {"name": "r²SCAN", "program": "dft", "known_error": "In our tests on 74 crystals, 83 quadrupole couplings of various elements lay typically 10% from the measured ones, and within 25% four times in five, though small ones can be far off."}, "notes": ["The gradients are for atoms at rest. Vzz is the tensor's principal value of largest size. A coupling is the size of eQVzz/h, for the isotope's tabulated quadrupole moment Q (Stone, IAEA, INDC(NDS)-0833, 2021). A site's number counts its element's sites in the structure's order.", "Spin–orbit coupling is left out, which can move the gradients at and beside Sn. In our tests it moved some heavy elements' by next to nothing, and Bi's in Bi₂Se₃ by over half.", "The remaining notes are on the crystal's structure and ground state.", "The gap in r²SCAN is typically 20 to 30% too narrow, by our tests."], "values": {"sites": {"Sr": {"Vzz_1e21_V_per_m2": 6.76, "asymmetry": 0.66, "isotope": "87Sr", "quadrupole_coupling_size_MHz": 49.8, "highest_NQR_line_MHz": 8.0}, "Cd": {"Vzz_1e21_V_per_m2": -3.86, "asymmetry": 0.0}, "Sn": {"Vzz_1e21_V_per_m2": 2.39, "asymmetry": 0.0}, "B": {"Vzz_1e21_V_per_m2": 2.68, "asymmetry": 0.34, "Vzz_axis": "at 89° to its shortest bond (to O)", "isotope": "11B", "quadrupole_coupling_size_MHz": 2.63, "highest_NQR_line_MHz": 1.34}, "O1": {"Vzz_1e21_V_per_m2": -5.66, "asymmetry": 0.55, "isotope": "17O", "quadrupole_coupling_size_MHz": 3.5, "highest_NQR_line_MHz": 0.997}, "O2": {"Vzz_1e21_V_per_m2": -7.2, "asymmetry": 0.45, "isotope": "17O", "quadrupole_coupling_size_MHz": 4.45, "highest_NQR_line_MHz": 1.29}, "O3": {"Vzz_1e21_V_per_m2": 7.35, "asymmetry": 0.69, "isotope": "17O", "quadrupole_coupling_size_MHz": 4.55, "highest_NQR_line_MHz": 1.27}}}, "structure": {"cell": {"a": 12.254, "c": 9.199}, "sites": [["Sr", "18f", 0.0324, 0.4661, 0.3078], ["Cd", "3a", 0, 0, 0], ["Sn", "3b", 0, 0, 0.5], ["B", "18f", 0.0573, 0.1916, 0.2392], ["O", "18f", 0.0105, 0.264, 0.1868], ["O", "18f", 0.0285, 0.8677, 0.1591], ["O", "18f", 0.0371, 0.1591, 0.3874]], "relaxed_in": "r²SCAN", "starting_structure": "a calculated one from the Materials Cloud three-dimensional crystals database, as copied in the data set Massive Atomic Diversity"}, "ground_state": {"method": "r²SCAN", "program": "dft", "energy_above_hull_meV_per_atom": 0, "magnetic_order": "none"}, "notes_on_the_results": {"notes": ["By Löwdin's projections, B's p orbital along the axis of Vzz holds 0.55 electrons, and the two across it 0.65 each on average. These counts move charge from anions to cations, so they compare only between sites with like neighbours, and to about 0.03 electron. In our tests an imbalance of under 0.2 electron followed the gradient poorly."]}, "run_times": {"this_property": ["r²SCAN single point with electric field gradients (32 atoms, 100 k-points): 9 s on 16 vCPUs (AMD EPYC).", "r²SCAN single point (32 atoms, 100 k-points): 13 s on 16 vCPUs (AMD EPYC).", "Together these used 5.9 vCPU-minutes."]}}